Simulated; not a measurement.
{"formula": "Ge2ON2", "space_group": "Cmc2_1", "property": "point defect", "of": {"defect": "O vacancy"}, "method": {"name": "HSE06 supercell at one k-point, with the atoms held where r²SCAN left them after a search in PBEsol, and corrected for its size", "program": "VASP 6.6.1, with our DFT code for the band gap and the permittivities, and pydefect 0.10.1 for the correction", "known_error": "Seven anion vacancies' levels were 0.5 eV from measured ones on average."}, "notes": ["Charges from +2 to −2 were calculated, in a supercell of 60 atoms whose images lie 9.8 Å apart. There, at one mean-value k-point, away from Γ, VASP relaxed 13 defect structures with PBEsol, and then, with r²SCAN, the best at each charge that the defect held. A relaxation stops, often at its first step in the second functional, once it is predicted to gain under 4 meV more in the first or 8 meV in the second, and that gain is counted. One that runs out of steps may have up to 50 meV left. The size correction (after Kumagai and Oba) uses a static permittivity of 6.6 to 7.6 by axis.", "The remaining notes are on the crystal's structure and ground state.", "The gap in r²SCAN is typically 20 to 30% too narrow, by our tests."], "caution": "Some of these results are doubtful; see the notes after them.", "values": {"host_band_gap_eV": 4.43, "stable_charges": [2, 0], "transition_levels": [{"charges": "+2/0", "above_valence_band_eV": 1.18, "below_conduction_band_eV": 3.25}]}, "structure": {"cell": {"a": 9.33, "b": 5.775, "c": 5.124}, "sites": [["Ge", "8b", 0.1751, 0.1542, 0], ["O", "4a", 0, 0.2404, 0.0817], ["N", "8b", 0.2083, 0.1283, 0.6508]], "relaxed_in": "r²SCAN", "starting_structure": "a measured one from the Crystallography Open Database"}, "ground_state": {"method": "r²SCAN", "program": "our DFT code", "energy_above_hull_meV_per_atom": 4, "magnetic_order": "none"}, "notes_on_the_results": {"notes": ["VASP then ran HSE06 on five of the defect's structures and on the perfect cell, with the atoms held. Those are the states that were stable in r²SCAN or might become so, and the hybrid hasn't tested any other charge. The valence-band top is the perfect cell's highest level, moved by r²SCAN's step from its k-point to the true top, and the gap of 4.4 eV is HSE06's by our DFT code.", "As the Fermi level rises through the gap, the defect's charge goes from +2 to 0. (+2/0) lies 1.18 eV above the valence-band top and 3.25 eV below the conduction-band bottom. It takes more than one electron at once (negative U), and there the charge +1 lies 0.51 eV higher. No negative state was found to be stable in the gap (though the crossing (0/−1) lies only 0.01 eV inside the conduction band).", "Counting from the valence-band top, the study from r²SCAN's energies, in the same gap, has (+2/0) at 1.09 eV; (0/−1) at 4.25 eV.", "At a charge of +2, its 2 nearest Ge (at first 1.76 Å away) move about 0.55 Å outwards. At a charge of 0, its 2 nearest Ge (at first 1.76 Å away) move about 0.25 Å inwards.", "HSE06 often makes so wide a gap too narrow, by a few tenths of an eV or, in the widest, by over 2 eV, so levels may lie further from one edge or both than is given, and one just inside the true gap may be missed.", "The remaining notes are on the crystal's structure and ground state.", "Only estimates put some other structures of this formula higher, so one may still be lower. They rest partly on a stored DFT result in VASP's r²SCAN, shifted by a fit to the scale of our DFT code's r²SCAN, and partly on structures that a learned potential relaxed, and DFT didn't."]}, "run_times": {"this_property": ["Our DFT code, r²SCAN single point (10 atoms, 72 k-points): 11 s on 4 vCPUs (AMD EPYC).", "Our DFT code, HSE06 single point with band energies (10 atoms, 48 k-points, bands at 2 k-points): 41 s on 16 vCPUs (AMD EPYC).", "Our DFT code, r²SCAN single point with band energies (10 atoms, 180 k-points, bands at 4 k-points): 15 s on 4 vCPUs (AMD EPYC).", "Our DFT code, r²SCAN DFPT Γ-point phonons, permittivity and Born charges with their ground state (10 atoms, 72 k-points, further k-points of its own for the field's response): 11 s on 16 vCPUs (AMD EPYC).", "pydefect, finite-size charge corrections, 18 runs: 2 to 3 s each on 4 vCPUs, summing to 47 s.", "Its runs, timed or not, include those on the perfect crystal, and the semilocal search for the defect's structures."]}}